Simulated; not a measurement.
{"formula": "BaCo(SeO3)2", "space_group": "Pnma", "property": "altermagnetism and spin splitting", "method": {"name": "r²SCAN+U (U = 2.3 eV on Co)", "program": "dft", "known_error": "Its classing of a given order agreed with a second analysis for all 137 antiferromagnets in our tests, so it is as sure as the calculated order and structure."}, "notes": ["The remaining notes are on the crystal's structure and ground state.", "In our tests on oxides, the gap in r²SCAN with a U missed measured ones by 0.5 eV on average, and was about as often too wide as too narrow.", "r²SCAN+U can choose the wrong magnetic order, or give one to a crystal that really has none."], "structure": {"cell": {"a": 15.088, "b": 5.497, "c": 7.28}, "sites": [["Ba", "4c", 0.1178, 0.25, 0.0759], ["Co", "4c", 0.3754, 0.25, 0.2066], ["Se", "4c", 0.0149, 0.25, 0.6285], ["Se", "4c", 0.2314, 0.25, 0.5323], ["O", "4c", 0.3429, 0.25, 0.4862], ["O", "4c", 0.4065, 0.25, 0.9281], ["O", "8d", 0.0242, 0.0117, 0.7791], ["O", "8d", 0.2262, 0.0094, 0.6789]], "relaxed_in": "r²SCAN+U (U = 2.3 eV on Co)", "starting_structure": "a calculated one from the Materials Project"}, "values": {"is_altermagnet": false, "largest_spin_moment_within_a_sphere_μB": 2.62, "best_other_order_less_best_altermagnet_meV_per_magnetic_atom": -2.7}, "ground_state": {"method": "r²SCAN+U", "program": "dft", "energy_above_hull_meV_per_atom": 0, "magnetic_order": "antiferromagnetic"}, "notes_on_the_results": {"notes": ["In the calculated order, spins are parallel out to 5.50 Å, and opposed in all of the Co–Co pairs at 5.55 Å and in all at 5.93 Å. The real crystal's pattern can be another.", "It isn't an altermagnet, since an inversion takes one spin's atoms to the other's, which makes the two spins' bands the same at every k-point. Of the orders that were searched, the best altermagnet lies 2.7 meV per Co higher. That compares the best order of each sort on the structure and k-points of the search's rougher runs, and so leaves out what each gains by relaxing."]}}